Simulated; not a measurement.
{"formula": "HgCdSe2", "space_group": "P-4m2", "property": "dielectric response", "method": {"name": "r²SCAN perturbation theory for the field, and r²SCAN+rVV10 finite displacements for the vibrations, at 0 K", "program": "dft", "known_error": "In our tests against measurements, in r²SCAN, electronic permittivities were typically 5% off (81 crystals)."}, "notes": ["The remaining notes are on the crystal's structure and ground state.", "With spin–orbit coupling a gap in r²SCAN+rVV10 is usually too narrow, so it needn't be nearer the real one than the gap without."], "caution": "Some of these results are doubtful; see the notes after them.", "structure": {"cell": {"a": 4.336, "c": 6.105}, "sites": [["Hg", "1a", 0, 0, 0], ["Cd", "1c", 0.5, 0.5, 0.5], ["Se", "2g", 0, 0.5, 0.2529]], "relaxed_in": "r²SCAN+rVV10", "starting_structure": "a calculated one from the Materials Project"}, "values": {"static_permittivity": null, "electronic_permittivity": null, "ionic_permittivity": null, "refractive_index": null, "principal_refractive_indices": null, "birefringence": null, "reflectance_below_the_gap": null, "electronic_polarisability_Å3_per_formula_unit": null, "static_permittivity_tensor": null, "electronic_permittivity_tensor": null, "born_charges_e": null, "infrared_active_frequencies_cm-1": null, "permittivity_that_each_adds": null, "other_optical_frequencies_cm-1": null, "highest_polar_longitudinal_frequency_cm-1": null}, "ground_state": {"method": "r²SCAN+rVV10", "program": "dft", "energy_above_hull_meV_per_atom": 17, "magnetic_order": "none"}, "notes_on_the_results": {"notes": ["The numbers that follow are only as calculated, and are too unsure to count as results. In r²SCAN+rVV10 the least direct gap is only 0.14 eV, under our limit of 0.3 eV, below which the response to a field may not be converged.", "Electronic permittivity ε∞, with the ions held: 10.49 in the plane of a and b and 10.09 along c, with a mean of 10.36. Well below the gap and above the vibrations, the mean gives a refractive index of 3.218, and the birefringence is 0.062, with the lower index for a field along c. The least direct gap is only 0.14 eV in r²SCAN+rVV10, whose gaps are usually too narrow, so the electronic permittivity and the figures that grow with it may be too large. In our tests r²SCAN's ε∞ was 7% above measurement in GaAs, but 29% in Cu₂O, whose band edge has d states.", "Born charges in e, as means over directions: Hg +2.93, Cd +2.34, Se −2.63.", "Static permittivity, with the ions free and the cell held: 20.0 in the plane of a and b and 15.7 along c, with a mean of 18.6. Of the 8.22 that the ions add to the mean permittivity, 3.30 comes from the vibration at 142 cm⁻¹ (kinetic energy 72% Se, 16% Hg and 11% Cd), 2.77 from that at 21 cm⁻¹ (39% Hg, 38% Cd and 22% Se) and 1.34 from that at 154 cm⁻¹ (52% Cd and 48% Se). The polar vibrations' mean frequency, weighted by what each adds and taken over inverse squares, is 35 cm⁻¹.", "Optical vibrations at Γ, without the longitudinal shift, in cm⁻¹: 21* (×2), 110*, 142* (×2), 154*, 173, 183* (×2). Those marked * are infrared-active. The lowest optical vibration's kinetic energy is 39% Hg, 38% Cd and 22% Se, and the highest one's 72% Se and 27% Cd. With the field that a long polar wave brings, the highest frequency in any direction is 191 cm⁻¹, and that vibration's kinetic energy is 64% Se and 35% Cd.", "Spin–orbit coupling closes the gap in r²SCAN+rVV10, so these values, which leave it out, may be far off.", "The remaining notes are on the crystal's structure and ground state.", "In r²SCAN+rVV10, a gap as narrow as this crystal's is often half the real one, or less."]}, "run_times": {"this_property": ["r²SCAN+rVV10 finite-difference Γ-point phonons with their ground state, 2 runs (4 atoms): 52 s (360 k-points) and 1.9 min (1,280 k-points) on 16 vCPUs (Intel Xeon).", "r²SCAN DFPT permittivity and Born charges with their ground state (4 atoms, 360 k-points, 4,212-point k-mesh for the density and further k-points of its own for the field's response): 43 s on 4 vCPUs (AMD EPYC 9R45).", "Together these used 48 vCPU-minutes."]}}